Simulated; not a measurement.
{"title": "H₂O replacing H on (*Si)(*SiH)₂SiH, with NH₃ as the proton's relay, on Si(110), with one H on each top Si atom", "sort": "exchange of an end group", "process": "chemical etching, by neutral molecules or atoms in a vacuum, with no ions, light or solvent", "equation": "(*Si)(*SiH)₂SiH + H₂O(g) + NH₃(g) → (*Si)(*SiH)₂Si(OH) + H₂(g) + NH₃(g)", "notation": "A star marks an atom that is bound to the rest of the solid, a dot a dangling bond, and (g) one molecule or atom in the gas.", "surface": "Si(110), with one H on each top Si atom.", "molecules": ["H₂O, water", "NH₃, ammonia"], "series": [{"series": "A molecule breaks one of a surface atom's bonds (the proton's relay: NH₃; the surface: Si(110), with one H on each top Si atom; the site: 1; the bond: to H; the atom's end groups: H; the atom's bonds to the solid: 3)", "what_changes": "the etchant", "here": "H₂O"}, {"series": "A molecule breaks one of a surface atom's bonds (the etchant: H₂O; the surface: Si(110), with one H on each top Si atom; the site: 1; the bond: to H; the atom's end groups: H; the atom's bonds to the solid: 3)", "what_changes": "the proton's relay", "here": "NH₃"}, {"series": "A molecule breaks one of a surface atom's bonds (the etchant: H₂O; the proton's relay: NH₃; the atom's end groups: H; the atom's bonds to the solid: 3; the kind of bond: an end group's)", "what_changes": "the surface and its site", "here": "Si(110), with one H on each top Si atom; site 1; (*Si)(*SiH)₂SiH; bond to H"}], "method": {"slab": "The slab was cut from the bulk crystal, with 5 atomic layers and an H-capped back. The lowest layer and its H are held. For this record DFT relaxed all but the 24 held atoms of the slab's 84 (Si₆₀H₂₄), in a periodic cell of 11.53 by 10.87 Å at 90° (1.25 nm²) that is 27.5 Å high. The cell's sides and the held atoms' places were set beforehand, with our DFT code, another plane-wave PAW code.", "dft": "Plane-wave PAW DFT in VASP 6.6.1, with a cutoff of 500 eV, a 2×2 mesh of k-points shifted from Γ by 0.5 and 0.5 of a step, Gaussian smearing of 0.01 eV and a dipole correction. Each gas is one molecule in a box, at the same cutoff. The PAW datasets are VASP's H_GW, N_GW_new, O_GW_new and Si, whose projectors are applied in real space on slabs. Structures were converged on r²SCAN+rVV10's own forces, to 0.03 eV/Å unless a doubt says otherwise, by our optimiser, in which a learned potential only chooses the next point. Each energy is then a single point from a fresh start, with its total moment held at a whole number. Where a closed shell on a slab had orbitals that polarise easily, or a narrow gap, a start with opposed moments was tried too, and a triplet if that won, if the gap was narrow or, in r²SCAN+rVV10, if one atom had filled and empty levels close together. A molecule with a small gap was tried at other total moments. Other methods began from r²SCAN+rVV10's moments, and on a slab kept an open shell's total. The lowest state is given, and that search can miss a lower one. The values in HSE06-D3(BJ), rev-vdW-DF2 and RPBE are such single points on r²SCAN+rVV10's structures, and not those methods' own minima or saddles. RPBE has no dispersion term, so can put a state that dispersion binds, as it does a large adsorbed molecule, far too high. Short launches in RPBE start each run, seed its spins, and print the charges of r²SCAN+rVV10's orbitals, which they then hold still. Their energies and forces, of which VASP can warn, aren't used. HSE06's exact exchange is on VASP's coarser grid (PRECFOCK = Fast), which by an estimate puts about 1% of such cases off by 0.02 to 0.05 eV, or over 10% of a small value.", "search": "Paths were searched with the potential PET-MAD (PET-MAD-S 1.6, learned from r²SCAN without spin), with D3(BJ) added. From 1 choice of reacting atoms it relaxed 179 poses with the bonds half made, tried to climb from 30 of them to saddles, and drove the bonds from 16 other starts, and found 38 paths, repeats included. 8 of the lowest paths were then tried in DFT. The record gives one that runs downhill from the gas if there is one, and otherwise the lowest, preferring those without side reactions. Each saddle has a negative curvature in DFT, and was followed down on both sides. A lower path, or another reaction altogether, may exist. Any barrier between the gas and the path's start wasn't searched for in DFT. Beside those counts, a second search from 40 new starts, with another learned potential, offered DFT two further paths. The lowest product was also sought by a second search, from new starts.", "clusters": "A value “on a cluster” is the slab's in HSE06-D3(BJ), plus the named method's less HSE06-D3(BJ)'s on H15NOSi4, which is cut from each structure around the reacting atoms, with H on its 7 cut bonds. A gas is its own cluster. Those runs are PySCF's, all-electron and scalar-relativistic (X2C), with density fitting and no counterpoise correction. The functionals are in x2c-TZVPPall with added diffuse functions, and the VV10 and rVV10 terms are evaluated on densities that were converged without them. CCSD(T) is on restricted Hartree–Fock orbitals in x2c-TZVPPall, with a frozen core, and without the empty natural orbitals that MP2 and HSE06 hardly fill. MP2 adds those orbitals and the step to x2c-QZVPPall with diffuse functions, without extrapolating. Whatever the cluster leaves out, such as most of a molecule's binding by dispersion, stays the hybrid's. As a test of the cut, the change from r²SCAN+rVV10 to HSE06-D3(BJ) in the barrier differs by 0.00 eV between cluster and slab, or 0% of that value. In six steps of deposition, ωB97M-V's values on a cluster lay a mean 0.07 eV (6%) from its values on the whole slab in our DFT code, mostly binding more, and 0.19 eV (25%) for one adsorption.", "zero_point_terms": "They are harmonic, from the vibrations of 14 atoms at and around the reacting bonds, with all the others held. DFT's are from central differences of 0.03 Å, which soften the turning of an X–H, so that a free H₂'s or HF's reads up to about 200i cm⁻¹. "}, "known_errors": ["Where 17 saddles from the same search were set against experiments, mostly for small molecules on silicon and metals, r²SCAN+rVV10's energy from the gas was off by 0.38 eV on average (70% of their mean size), and too low in 16. Against seven measured activation energies of eliminations from silanes, halodisilanes and germanes in the gas, r²SCAN+rVV10 with zero-point terms was off by 0.18 eV on average (8%), and missed our mark on the changes between like reactions (0.28 eV off, or about 100% of their mean size). On those molecules ωB97M-V (7%) and CCSD(T) (5%) met our marks. The highest step of one atom's removal didn't predict the measured activation energies of eight whole etches of Si and SiO₂, and missed our mark. Three of those, all by halogens or their atoms, had a stage for which no path to a stable product was found, and the other five were off by 0.8 eV on average (about 80%). These checks, and any counts of repeated searches, are from calculations in our DFT code, another code. The quickest 26 of 28 steps that were searched afresh in both codes had the same sort of outcome, though in one a search found only a part of the path. Their r²SCAN+rVV10 barriers and other energies differed by a mean 0.018 eV (under 2%), and by at most 0.05 eV but for two reaction energies (0.13 and 0.28 eV), whose searches probably found different products. The other 2 weren't compared.", "In a random 44 steps with a whole barrier, a harder search from another seed moved that by a mean 0.04 eV (3%), and lowered no highest saddle by over 0.05 eV, but in two it found only a barrier 0.3 or 0.5 eV (5 or 48%) higher. Of eight with a partial or stray path, it lowered one by 1.05 eV (75% of those barriers' mean). Of 11 with no barrier, it gave a saddle in one. ", "Energies are electronic ones, extrapolated to no smearing, with no zero-point, thermal or entropy terms and no spin–orbit coupling. They hold for this slab and coverage, and the slab's size wasn't varied for this case."], "reacting_bonds": {"mechanism_searched": "The reacting Si atom gains OH, and the H atom from which it parts gains H. The proton goes by way of NH₃, which takes it and gives up one of its own.", "site_and_mechanism": "by a relay", "bonds_to_form": ["Si49–O85", "N88–H86", "H73–H89"], "bonds_to_break": ["O85–H86", "N88–H89", "Si49–H73"]}, "outcome": "One saddle was found on the path.", "values": [{"quantity": "barrier", "definition": "The energy of the saddle less that of intermediate 1.", "eV": {"r²SCAN+rVV10": 0.95, "CCSD(T) on a cluster": 1.26, "HSE06-D3(BJ)": 1.04, "rev-vdW-DF2": 0.95, "RPBE": 1.34, "ωB97M-V on a cluster": 1.19}, "agreement": "The slab's 3 methods with dispersion span 0.09 eV, or 9% of r²SCAN+rVV10's value.", "zero_point_term_to_add_eV": {"r²SCAN+rVV10": 0.02}}, {"quantity": "saddle's energy from the gas", "definition": "The energy of the saddle less that of the reactants apart. It's negative where the saddle lies below the gas's level.", "eV": {"r²SCAN+rVV10": 0.34, "CCSD(T) on a cluster": 0.75, "HSE06-D3(BJ)": 0.47, "rev-vdW-DF2": 0.38, "RPBE": 1.21, "ωB97M-V on a cluster": 0.63}, "agreement": "The slab's 3 methods with dispersion agree on the sign, and span 0.13 eV, or 38% of r²SCAN+rVV10's value. RPBE, without dispersion, has the same sign as r²SCAN+rVV10.", "zero_point_term_to_add_eV": {"r²SCAN+rVV10": 0.16}}, {"quantity": "reverse barrier", "definition": "The energy of the saddle less that of intermediate 2. Each method takes its own largest such value, among the sound states that it calculated, so in RPBE it's from the path's end to the saddle.", "eV": {"r²SCAN+rVV10": 1.22, "CCSD(T) on a cluster": 1.55, "HSE06-D3(BJ)": 1.22, "rev-vdW-DF2": 1.26, "RPBE": 1.59, "ωB97M-V on a cluster": 1.45}, "agreement": "The slab's 3 methods with dispersion span 0.04 eV, or 3% of r²SCAN+rVV10's value.", "zero_point_term_to_add_eV": {"r²SCAN+rVV10": 0.22}}, {"quantity": "adsorption energy", "definition": "The energy of intermediate 1 less that of the reactants apart. It's negative where the gas binds, before it reacts. Only places near the reacting sites were searched.", "eV": {"r²SCAN+rVV10": -0.6, "CCSD(T) on a cluster": -0.51, "HSE06-D3(BJ)": -0.57, "rev-vdW-DF2": -0.58, "RPBE": -0.13, "ωB97M-V on a cluster": -0.56}, "agreement": "The slab's 3 methods with dispersion agree on the sign, and span 0.03 eV, or 5% of r²SCAN+rVV10's value. RPBE, without dispersion, has the same sign as r²SCAN+rVV10.", "zero_point_term_to_add_eV": {"r²SCAN+rVV10": 0.13}}, {"quantity": "reaction energy", "definition": "The energy of the products apart less that of the reactants apart. It's negative where the step releases energy. The surface after was relaxed from this path's end, and may not be in its lowest form.", "eV": {"r²SCAN+rVV10": -0.62, "CCSD(T) on a cluster": -0.54, "HSE06-D3(BJ)": -0.48, "rev-vdW-DF2": -0.61, "RPBE": -0.37, "ωB97M-V on a cluster": -0.55}, "agreement": "The slab's 3 methods with dispersion agree on the sign, and span 0.14 eV, or 23% of r²SCAN+rVV10's value. RPBE, without dispersion, has the same sign as r²SCAN+rVV10.", "zero_point_term_to_add_eV": {"r²SCAN+rVV10": -0.14}}, {"quantity": "reaction energy before anything leaves", "definition": "The energy of the path's end less that of the reactants apart. In r²SCAN+rVV10 the path's end lies 0.18 eV above the lowest adsorbed product found.", "eV": {"r²SCAN+rVV10": -0.7, "CCSD(T) on a cluster": -0.63, "HSE06-D3(BJ)": -0.59, "rev-vdW-DF2": -0.71, "RPBE": -0.37, "ωB97M-V on a cluster": -0.65}, "agreement": "The slab's 3 methods with dispersion agree on the sign, and span 0.12 eV, or 17% of r²SCAN+rVV10's value. RPBE, without dispersion, has the same sign as r²SCAN+rVV10.", "zero_point_term_to_add_eV": {"r²SCAN+rVV10": -0.08}}, {"quantity": "desorption energy of what leaves", "definition": "The energy of the products apart less that of the path's end. It includes the surface's relaxation afterwards, and no barrier to it was searched for. In r²SCAN+rVV10 the path's end lies 0.18 eV above the lowest adsorbed product found.", "eV": {"r²SCAN+rVV10": 0.08, "CCSD(T) on a cluster": 0.09, "HSE06-D3(BJ)": 0.11, "rev-vdW-DF2": 0.1, "RPBE": 0.0, "ωB97M-V on a cluster": 0.09}, "agreement": "The slab's 3 methods with dispersion agree on the sign, and span 0.03 eV.", "zero_point_term_to_add_eV": {"r²SCAN+rVV10": -0.06}}, {"quantity": "reaction energy to the lowest adsorbed product found", "definition": "The energy of a lower form of the path's end less that of the reactants apart. It's the same as intermediate 2, but for the numbering of like atoms. The atoms that are to leave lie up to 3.8 Å from their places at the path's end, and the others up to 0.1 Å. No bond's length differs by over 15%.", "eV": {"r²SCAN+rVV10": -0.88, "HSE06-D3(BJ)": -0.76, "rev-vdW-DF2": -0.88, "RPBE": -0.34}, "agreement": "The slab's 3 methods with dispersion agree on the sign, and span 0.12 eV, or 14% of r²SCAN+rVV10's value. RPBE, without dispersion, has the same sign as r²SCAN+rVV10.", "zero_point_term_to_add_eV": {"r²SCAN+rVV10": -0.08}}, {"quantity": "desorption energy from the lowest adsorbed product found", "definition": "The energy of the products apart less that of this adsorbed product. It includes the surface's relaxation afterwards, and no barrier to it was searched for. It ends at the path's own surface after the step.", "eV": {"r²SCAN+rVV10": 0.26, "HSE06-D3(BJ)": 0.28, "rev-vdW-DF2": 0.27, "RPBE": -0.04}, "agreement": "The slab's 3 methods with dispersion agree on the sign, and span 0.02 eV, or 8% of r²SCAN+rVV10's value. RPBE, without dispersion, has the opposite sign to r²SCAN+rVV10.", "zero_point_term_to_add_eV": {"r²SCAN+rVV10": -0.06}}], "rate_constants": {"about": "log₁₀ of rates in s⁻¹ over one saddle at one site, by harmonic transition-state theory. Each takes its method's energies, and r²SCAN+rVV10's quantum vibrations of the atoms that the zero-point terms cover, with those under 50 cm⁻¹ raised to that. The spread is that of the methods with dispersion. It isn't the whole error, since tunnelling, other paths, anharmonic motion and the other atoms' entropy are left out. None is given where a barrier is too low for the theory, or from a molecule that the method binds by under 3kT. They haven't been checked against measurements, and aren't rates of growth or etching.", "tables": [{"of": "From intermediate 1 over the saddle. The molecule can desorb instead, so this doesn't rank gases by how readily they react.", "rates": [{"celsius": 25, "log10_per_second": {"r²SCAN+rVV10": -5.7, "CCSD(T) on a cluster": -11.0, "HSE06-D3(BJ)": -7.1, "rev-vdW-DF2": -5.8, "RPBE": null, "ωB97M-V on a cluster": -9.8}, "spread_in_decades": 5.3}, {"celsius": 250, "log10_per_second": {"r²SCAN+rVV10": 0.9, "CCSD(T) on a cluster": -2.1, "HSE06-D3(BJ)": 0.1, "rev-vdW-DF2": 0.9, "RPBE": null, "ωB97M-V on a cluster": -1.4}, "spread_in_decades": 3.0}, {"celsius": 600, "log10_per_second": {"r²SCAN+rVV10": 4.3, "CCSD(T) on a cluster": 2.5, "HSE06-D3(BJ)": 3.8, "rev-vdW-DF2": 4.3, "RPBE": null, "ωB97M-V on a cluster": 2.9}, "spread_in_decades": 1.8}]}, {"of": "Backwards from intermediate 2 over the saddle. The molecule can desorb instead, so this doesn't rank gases by how readily they react.", "rates": [{"celsius": 25, "log10_per_second": {"r²SCAN+rVV10": -14.7, "CCSD(T) on a cluster": -20.3, "HSE06-D3(BJ)": -14.7, "rev-vdW-DF2": -15.4, "RPBE": null, "ωB97M-V on a cluster": -18.6}, "spread_in_decades": 5.6}, {"celsius": 250, "log10_per_second": {"r²SCAN+rVV10": -5.2, "CCSD(T) on a cluster": -8.4, "HSE06-D3(BJ)": -5.2, "rev-vdW-DF2": -5.6, "RPBE": null, "ωB97M-V on a cluster": -7.5}, "spread_in_decades": 3.2}]}]}, "notes": ["Where two minima follow each other on the path, the saddle between them wasn't located. They can differ in conformation or in bonding.", "A separate search over sites and conformers found no product of this equation alone that lies more than 0.05 eV below this path's."], "states": {"about": "All of these are r²SCAN+rVV10's, unless a key names another method. An atom's number is its place in the cell, and a bonded neighbour is any atom within about 1.3 times the sum of the covalent radii, which at a saddle can be a mere contact. Energies count from the surface before the step, with any arriving gas far away. An imaginary wavenumber is from DFT's curvature along a direction that the optimiser's model gave, so its size is roughly a lower limit. Stiff vibrations are the harmonic ones above 1300 cm⁻¹, of the atoms around the reacting bonds alone. A slab's gap and edges are those of the whole thin slab at its k-points, surface states and underside included, so they aren't the material's own. Those points omit Γ, so they can overstate even the slab's gap, and serve only to compare states. Where a molecule has no bound empty level, its LUMO is a state of its box. The dipole is the whole cell's, and is positive where its positive end is on top. Bader's charges are left out where their basins were doubtful, and on a slab with covalent bonds between like atoms, where their signs can mislead. Hirshfeld's are on another scale, and are usually several times smaller. ", "in_order": [{"state": "the surface before the step", "is": "a minimum", "lengths_Å": {"Si49–H73": 1.49}, "stiff_vibrations_per_cm": [2145, 2146, 2150], "bonded_neighbours_Å": {"Si49": "H73 1.49, Si56 2.34, Si58 2.34, Si46 2.35", "H73": "Si49 1.49"}, "hirshfeld_charges_e": {"Si49": 0.07, "H73": -0.07}, "gap_eV": {"r²SCAN+rVV10": 2.07, "HSE06-D3(BJ)": 2.51}, "band_edges_from_the_vacuum_eV": {"r²SCAN+rVV10": {"highest_filled": -5.31, "lowest_empty": -3.23}, "HSE06-D3(BJ)": {"highest_filled": -5.54, "lowest_empty": -3.03}}, "dipole_e_Å": 0.0}, {"state": "the first arriving gas", "is": "a molecule of H₂O", "lengths_Å": {"O85–H86": 0.96}, "stiff_vibrations_per_cm": [1629, 3778, 3882], "bonded_neighbours_Å": {"O85": "H86 0.96, H87 0.96", "H86": "O85 0.96"}, "hirshfeld_charges_e": {"O85": -0.31, "H86": 0.15}, "homo_lumo_gap_eV": {"r²SCAN+rVV10": 7.19, "HSE06-D3(BJ)": 7.95}}, {"state": "the second arriving gas", "is": "a molecule of NH₃", "lengths_Å": {"N88–H89": 1.01}, "stiff_vibrations_per_cm": [1663, 1665, 3449, 3570, 3574], "bonded_neighbours_Å": {"N88": "H90 1.01, H89 1.01, H91 1.01", "H89": "N88 1.01"}, "hirshfeld_charges_e": {"N88": -0.3, "H89": 0.1}, "homo_lumo_gap_eV": {"r²SCAN+rVV10": 6.21, "HSE06-D3(BJ)": 6.75}}, {"state": "the path's start", "is": "a minimum", "energy_eV": -0.6, "lengths_Å": {"Si49–O85": 3.18, "N88–H86": 1.87, "H73–H89": 3.04, "O85–H86": 0.99, "N88–H89": 1.02, "Si49–H73": 1.49}}, {"state": "intermediate 1", "is": "a minimum", "energy_eV": -0.6, "lengths_Å": {"Si49–O85": 3.15, "N88–H86": 1.87, "H73–H89": 2.59, "O85–H86": 0.99, "N88–H89": 1.02, "Si49–H73": 1.49}, "bonded_neighbours_Å": {"Si49": "H73 1.49, Si58 2.34, Si56 2.34, Si46 2.36", "H73": "Si49 1.49", "O85": "H87 0.96, H86 0.99", "H86": "O85 0.99", "N88": "H90 1.01, H91 1.01, H89 1.02", "H89": "N88 1.02"}, "hirshfeld_charges_e": {"Si49": 0.07, "H73": -0.07, "O85": -0.3, "H86": 0.09, "N88": -0.22, "H89": 0.1}, "gap_eV": {"r²SCAN+rVV10": 2.07, "HSE06-D3(BJ)": 2.51}, "dipole_e_Å": 0.23}, {"state": "the saddle", "is": "a saddle", "energy_eV": 0.34, "lengths_Å": {"Si49–O85": 1.75, "N88–H86": 1.04, "H73–H89": 1.29, "O85–H86": 1.81, "N88–H89": 1.11, "Si49–H73": 1.62}, "angles_deg": {"H86–O85–Si49": 115, "H73–Si49–O85": 83, "O85–H86–N88": 130, "H89–N88–H86": 97, "N88–H89–H73": 158, "Si49–H73–H89": 122}, "bonded_neighbours_Å": {"Si49": "H73 1.62, O85 1.75, Si56 2.37, Si46 2.40, Si58 2.45", "H73": "Si49 1.62", "O85": "H87 0.96, Si49 1.75", "H86": "N88 1.04", "N88": "H91 1.01, H90 1.02, H86 1.04, H89 1.11", "H89": "N88 1.11"}, "hirshfeld_charges_e": {"Si49": 0.12, "H73": -0.11, "O85": -0.28, "H86": 0.14, "N88": -0.07, "H89": 0.09}, "gap_eV": {"r²SCAN+rVV10": 1.94, "HSE06-D3(BJ)": 2.38}, "dipole_e_Å": 0.98}, {"state": "intermediate 2", "is": "a minimum", "energy_eV": -0.88, "lengths_Å": {"Si49–O85": 1.67, "N88–H86": 1.02, "H73–H89": 0.75, "O85–H86": 2.14, "N88–H89": 3.35, "Si49–H73": 6.29}, "bonded_neighbours_Å": {"Si49": "O85 1.67, Si58 2.35, Si56 2.35, Si46 2.36", "H73": "H89 0.75", "O85": "H87 0.97, Si49 1.67", "H86": "N88 1.02", "N88": "H91 1.01, H90 1.01, H86 1.02", "H89": "H73 0.75"}, "hirshfeld_charges_e": {"Si49": 0.17, "H73": 0.0, "O85": -0.27, "H86": 0.08, "N88": -0.28, "H89": 0.0}, "gap_eV": {"r²SCAN+rVV10": 2.07, "HSE06-D3(BJ)": 2.5}, "dipole_e_Å": 0.16}, {"state": "the path's end", "is": "a minimum", "energy_eV": -0.7, "lengths_Å": {"Si49–O85": 1.66, "N88–H86": 1.01, "H73–H89": 0.75, "O85–H86": 5.79, "N88–H89": 2.84, "Si49–H73": 3.72}, "bonded_neighbours_Å": {"Si49": "O85 1.66, Si56 2.35, Si58 2.35, Si46 2.36", "H73": "H89 0.75", "O85": "H87 0.97, Si49 1.66", "H86": "N88 1.01", "N88": "H91 1.01, H86 1.01, H90 1.01", "H89": "H73 0.75"}, "hirshfeld_charges_e": {"Si49": 0.17, "H73": -0.02, "O85": -0.28, "H86": 0.1, "N88": -0.29, "H89": -0.01}, "gap_eV": {"r²SCAN+rVV10": 2.07, "HSE06-D3(BJ)": 2.5}, "dipole_e_Å": 0.22}, {"state": "the surface after the step", "is": "a minimum", "lengths_Å": {"Si49–O85": 1.66}, "stiff_vibrations_per_cm": [2143, 2148, 3745], "bonded_neighbours_Å": {"Si49": "O85 1.66, Si56 2.34, Si58 2.35, Si46 2.36", "O85": "H87 0.96, Si49 1.66"}, "hirshfeld_charges_e": {"Si49": 0.17, "O85": -0.29}, "gap_eV": {"r²SCAN+rVV10": 2.07, "HSE06-D3(BJ)": 2.5}, "band_edges_from_the_vacuum_eV": {"r²SCAN+rVV10": {"highest_filled": -5.38, "lowest_empty": -3.31}, "HSE06-D3(BJ)": {"highest_filled": -5.61, "lowest_empty": -3.11}}, "dipole_e_Å": -0.05}, {"state": "the first leaving gas", "is": "a molecule of H₂", "lengths_Å": {"H73–H89": 0.74}, "stiff_vibrations_per_cm": [4375], "bonded_neighbours_Å": {"H73": "H89 0.74", "H89": "H73 0.74"}, "hirshfeld_charges_e": {"H73": 0.0, "H89": 0.0}, "homo_lumo_gap_eV": {"r²SCAN+rVV10": 10.86, "HSE06-D3(BJ)": 11.46}}, {"state": "the second leaving gas", "is": "a molecule of NH₃", "lengths_Å": {"N88–H86": 1.01}, "stiff_vibrations_per_cm": [1661, 1662, 3443, 3564, 3565], "bonded_neighbours_Å": {"H86": "N88 1.01", "N88": "H91 1.01, H90 1.01, H86 1.01"}, "hirshfeld_charges_e": {"H86": 0.1, "N88": -0.3}, "homo_lumo_gap_eV": {"r²SCAN+rVV10": 6.21, "HSE06-D3(BJ)": 6.76}}]}, "structures": {"about": "Positions in Å of the reacting groups and the atoms that hold them, with the vacuum along +z. The minima and saddles are r²SCAN+rVV10's. The slab is periodic in its plane, so two bonded atoms may be printed a cell apart.", "the path's start": "Si46 5.77 2.75 12.97; Si49 5.78 4.10 14.91; Si56 3.85 5.42 14.89; Si58 7.70 5.44 14.89; H73 5.79 3.15 16.05; O85 5.97 5.29 17.85; H86 5.25 4.66 18.08; H87 5.57 6.16 17.92; N88 4.04 3.27 18.37; H89 3.25 3.25 17.73; H90 3.66 3.19 19.31; H91 4.57 2.42 18.20", "the saddle": "Si46 5.77 2.75 13.04; Si49 5.68 3.94 15.12; Si56 3.87 5.44 14.87; Si58 7.61 5.42 14.82; H73 4.59 2.80 15.49; O85 6.28 3.58 16.72; H86 4.99 3.17 17.93; H87 7.13 4.00 16.90; N88 4.03 2.82 17.78; H89 4.09 2.71 16.68; H90 3.32 3.50 18.03; H91 3.85 1.92 18.23", "the path's end": "Si46 5.76 2.73 12.96; Si49 5.77 4.07 14.89; Si56 3.85 5.42 14.89; Si58 7.68 5.43 14.87; H73 3.89 3.95 18.11; O85 5.71 3.12 16.26; H86 2.88 5.18 20.87; H87 6.38 2.43 16.33; N88 2.04 5.67 20.57; H89 3.31 4.26 18.45; H90 2.29 6.65 20.50; H91 1.38 5.59 21.32"}, "run_times": ["search for the step's paths with the learned potential PET-MAD and D3(BJ) (91 atoms): 4,220 s on 16 vCPUs (AMD EPYC).", "starts for a second search with the learned potential PET-MAD and D3(BJ) (91 atoms): 249 s on 8 vCPUs (Intel Xeon).", "searches for saddles and their ends with a learned potential, and not DFT (91 atoms): 257 s on one shared H100.", "single points on a second search's paths with the learned potential PET-MAD and D3(BJ) (91 atoms): 106 s on 4 vCPUs (AMD EPYC).", "search for the lowest product with the learned potential PET-MAD and D3(BJ), 2 runs (87 to 91 atoms): 231 to 252 s each on 16 vCPUs (AMD EPYC).", "first guesses at the step's saddles with the learned potential PET-MAD and D3(BJ) (87 atoms): 218 s on 16 vCPUs (AMD EPYC).", "relaxations with a learned potential, and not DFT (85 atoms): 18 s on one shared H100.", "checks of the proposed structures with the learned potential PET-MAD and D3(BJ) (87 atoms): 29 s on 8 vCPUs (AMD EPYC).", "single points of a molecule or a capped cluster in HSE06-D3(BJ), ωB97M-V, r²SCAN+rVV10, in a triple-zeta basis, in PySCF, 10 runs (2 to 21 atoms): 8 to 185 s each on 8 vCPUs (AMD EPYC).", "CCSD(T) of a molecule or a capped cluster in a triple-zeta basis, with MP2 in a quadruple-zeta one, in PySCF, 10 runs (2 to 21 atoms): 6 to 431 s each on 8 vCPUs (AMD EPYC)."]}